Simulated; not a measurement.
{"formula": "BaIn2SnBr6", "space_group": "R3", "property": "spin–orbit splittings at the band edges", "method": {"name": "r²SCAN with spin–orbit coupling", "program": "dft", "known_error": "In our tests on 11 semiconductors with no atom heavier than tellurium, r²SCAN's split-off energies were typically 5% under the measured ones (in Carrier and Wei, arXiv:cond-mat/0403409), while its gaps are usually too narrow, and its spin splittings have had only one test against measurement (Sakano et al., arXiv:1205.3005)."}, "notes": ["The bands, and so the gap, were made self-consistent with spin–orbit coupling, with no atom moved.", "Coordinates of k are in the reciprocal axes of the conventional cell.", "The remaining notes are on the crystal's structure and ground state.", "The gap of a halide in r²SCAN+rVV10 is typically 25 to 35% too narrow, by our tests."], "caution": "The crystal's structure or ground state is in some doubt; see the notes after the results.", "structure": {"cell": {"a": 8.556, "c": 16.397}, "sites": [["Ba", "3a", 0, 0, 0], ["In", "3a", 0, 0, 0.2652], ["In", "3a", 0, 0, 0.7659], ["Sn", "3a", 0, 0, 0.5161], ["Br", "9b", 0.0529, 0.4053, 0.8032], ["Br", "9b", 0.0169, 0.7574, 0.6318]], "relaxed_in": "r²SCAN+rVV10", "starting_structure": "a calculated one from the Alexandria database"}, "values": {"r²SCAN_gap_without_the_coupling_eV": 2.58, "r²SCAN_gap_with_the_coupling_eV": 2.53, "valence_top_at": "near k = (0, 0, 1.37)", "conduction_bottom_at": "zone-boundary point k = (0, 0, 1.5)", "valence_spin_splitting_meV": 27, "valence_spin_splitting_coefficient_α_eV_Å": 0.29, "conduction_spin_splitting_meV": 0, "conduction_spin_splitting_coefficient_α_eV_Å": "under 0.05"}, "ground_state": {"method": "r²SCAN+rVV10", "program": "dft", "energy_above_hull_meV_per_atom": 91, "magnetic_order": "none"}, "notes_on_the_results": {"notes": ["Without the coupling, neither edge is a threefold level that lies clear of the other bands, so no split-off energy is given.", "Spins at the valence edge: the band's two branches lie 27 meV apart. The edge lies 0.048 Å⁻¹ from the zone-boundary point k = (0, 0, 1.5), where time reversal makes them meet, and 8.8 meV higher than the band there. Near that point they part by 2αk, with a linear coefficient α of 0.29 eV Å along [0 0 1] and next to nothing across it. The spins keep mostly to one axis, along [0 0 1]. Their component along it makes up 96% of their squared length, with each direction of k weighted by its splitting squared. Rashba's pattern makes up 0% of the spins' squared length, with the same weights.", "Spins at the conduction edge: the band's two branches lie within 1 meV of each other. Near the zone-boundary point k = (0, 0, 1.5) they have no splitting that is linear in k, or one with a coefficient under 0.05 eV Å. The fit gives about 0.031, which is too small to be resolved here.", "The remaining notes are on the crystal's structure and ground state.", "The crystal's relaxation moved far from the starting structure."]}, "run_times": {"this_property": ["r²SCAN single point, 2 runs (10 atoms): 8 s (3×3×3 k-mesh) and 22 s (5×5×5 k-mesh) on 4 vCPUs (Intel Xeon).", "r²SCAN single point with band energies, 2 runs (10 atoms, 3×3×3 k-mesh): 8 s (bands at 3 k-points) and 29 s (bands at 48 k-points) on 4 vCPUs (Intel Xeon).", "r²SCAN+SOC single point with band energies (10 atoms, 3×3×3 k-mesh, with a search for the band edges over many further k-points): 28 s on 16 vCPUs (Intel Xeon).", "Together these used 12 vCPU-minutes."]}}